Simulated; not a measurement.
{"formula": "HoPt4In", "space_group": "F-43m", "property": "electric field gradients and quadrupole couplings", "method": {"name": "r²SCAN", "program": "our DFT code", "known_error": "These runs use's own PAW data, which differ from the ground state's."}, "notes": ["The gradients are for atoms at rest. Vzz is the tensor's principal value of largest size.", "Spin–orbit coupling is left out, which can move the gradients at and beside Pt and In. In our tests it moved some heavy elements' by next to nothing, and Bi's in Bi₂Se₃ by over half.", "We haven't compared a gradient at Pt with measurement, so the known error doesn't cover it.", "In our tests on five metals of lanthanides with 4f in the core, each relaxed in both codes, our DFT code's and VASP's gradients at atoms other than the lanthanide and Pt differed by up to a quarter, and small ones and their asymmetries by more.", "The remaining notes are on the crystal's structure and ground state.", "Ho is calculated as trivalent, with its 4f electrons held in the core, so their moment and levels are left out. Its PAW file is pslibrary's, regenerated with an added f projector that was set by agreement with VASP.", "The ground state's values with spin–orbit coupling are our DFT code's without it, plus the changes that VASP finds in r²SCAN, since our DFT code can't add it with our PAW files that hold 4f electrons in the core."], "structure": {"cell": {"a": 7.57}, "sites": [["Ho", "4a", 0, 0, 0], ["Pt", "16e", 0.6246, 0.6246, 0.6246], ["In", "4c", 0.25, 0.25, 0.25]], "relaxed_in": "r²SCAN", "starting_structure": "a calculated one from the Materials Project"}, "values": {"sites": {"Ho": {"Vzz_1e21_V_per_m2": 0.0}, "Pt": {"Vzz_1e21_V_per_m2": -31.3, "asymmetry": 0.0, "Vzz_axis": "along ⟨111⟩"}, "In": {"Vzz_1e21_V_per_m2": 0.0}}}, "ground_state": {"method": "r²SCAN", "program": "our DFT code", "energy_above_hull_meV_per_atom": 84, "magnetic_order_without_4f_moments": "none"}, "notes_on_the_results": {"notes": ["Among the atoms of Pt, Vzz lies along 4 different directions.", "By Löwdin's projections in our DFT code, Pt's d orbitals hold 8.98 electrons, and dxy + dx²−y² − (dxz + dyz)/2 − dz² is +0.12, with z along the axis of Vzz. These counts move charge from anions to cations, so they compare only between sites with like neighbours, and to about 0.03 electron. A positive imbalance makes Vzz more positive, but uneven p orbitals, which aren't counted, often outweigh it.", "The gradient at Pt is what is left of large parts that cancel."]}, "run_times": {"this_property": ["Our DFT code, r²SCAN single point with electric field gradients (6 atoms, 15×15×15 k-mesh): 46 s on 4 vCPUs (Intel Xeon).", "Our DFT code, r²SCAN single point with electric field gradients on a coarser k-mesh as a check (6 atoms, 12×12×12 k-mesh): 27 s on 4 vCPUs (Intel Xeon).", "Our DFT code, r²SCAN single point (6 atoms, 9×9×9 k-mesh): 9 s on 4 vCPUs (AMD EPYC).", "Together these used 5.5 vCPU-minutes."]}}